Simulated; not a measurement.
{"formula": "LaAuOTe", "space_group": "P4/nmm", "property": "effective masses", "method": {"name": "r²SCAN without spin–orbit coupling or phonons, as the bare bands' conductivity masses, averaged over each edge's carriers at 300 K", "program": "The DFT code and BoltzTraP2 26.3.1", "known_error": "In our tests against HSE06 with spin–orbit coupling, r²SCAN's mean masses were 8% off for the electrons of 12 semiconductors and 13% off for the holes of nine, which were mostly too light."}, "notes": ["A carrier's mass is the harmonic mean over directions.", "The distance to the next band is the least at one k-point, among the states within 0.1 eV of the edge.", "Spin–orbit coupling on its heavy atoms can change the masses markedly.", "The remaining notes are on the crystal's structure and ground state.", "In our tests on compounds of Rh, Ir, Pd, Pt or Au with oxygen or a halogen, the gap in r²SCAN was typically 30 to 50% narrower than HSE06's, which may itself be too wide.", "With spin–orbit coupling a gap in r²SCAN is usually too narrow, so it needn't be nearer the real one than the gap without."], "structure": {"origin_choice": 2, "cell": {"a": 4.216, "c": 9.946}, "sites": [["La", "2c", 0.25, 0.25, 0.3818], ["Au", "2a", 0.75, 0.25, 0], ["O", "2b", 0.75, 0.25, 0.5], ["Te", "2c", 0.25, 0.25, 0.8004]], "relaxed_in": "r²SCAN", "starting_structure": "a calculated one from the Alexandria database"}, "values": {"electron_mass_mₑ": 0.3, "electron_density_of_states_mass_mₑ": 0.28, "effective_density_of_conduction_states_at_300_K_per_cm3": 3.7e+18, "conduction_bottom_at": "Γ", "distance_to_the_next_conduction_band_eV": 0.63, "hole_mass_mₑ": 0.46, "hole_masses_by_direction_mₑ": {"in the ab plane": 0.35, "along c": 1.3}, "hole_density_of_states_mass_mₑ": 1.3, "effective_density_of_valence_states_at_300_K_per_cm3": 3.8e+19, "valence_top_at": "Γ", "distance_to_the_next_valence_band_eV": 0.0}, "ground_state": {"method": "r²SCAN", "program": "dft", "energy_above_hull_meV_per_atom": 105, "magnetic_order": "none"}, "notes_on_the_results": {"notes": ["Two bands meet at the valence top, to within 5 meV."]}, "run_times": {"this_property": ["r²SCAN single point with band energies (8 atoms, 64 k-points, bands at 40 k-points): 7 s on 4 vCPUs (AMD EPYC).", "r²SCAN single point with band energies, 5 runs (8 atoms, 64 k-points): from 7 s (bands at 320 k-points) to 14 s (bands at 247 k-points) on 16 vCPUs, summing to 49 s.", "BoltzTraP2, band interpolation and Boltzmann transport (8 atoms, 4 bands, 683 irreducible k-points): 27 s on 4 vCPUs (AMD EPYC).", "Together these used 15 vCPU-minutes."]}}